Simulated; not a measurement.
{"formula": "Na4InRh3O8", "space_group": "R-3m", "property": "orbital make-up of the electronic states", "method": {"name": "r²SCAN, with Löwdin's projections of the states", "program": "our DFT code", "known_error": "In our tests on 61 crystals, our DFT code and VASP agreed within 0.05 eV on a centre and 1 point on a share nine times in ten, but another choice of orbitals often changes a share by 10 to 60% of itself, and typically moves a centre by 0.1 eV, or by 0.3 for an early metal's d and 0.7 for a metal's p."}, "notes": ["Our DFT code projects the states on free atoms' orbitals, made orthogonal by Löwdin's method, and our own script averages over energy, so counts and shares are approximate.", "A shell's centre is the mean energy of the middle 80% of its filled states, over all its element's atoms, and its marks are the means around their 10% and 90% points. Its count includes its share of the bonds, so a formally empty shell has one too.", "What a shell has below the lowest energy that is counted, as in the 2s bands of N, O and F, is left out, so its count can be short.", "Energies are from the valence-band top, and states are counted down to −12 eV, or −17 for In 5s. A shell may have gaps between its marks, so its centre is a mean and needn't be a level. Weight in a distant band can pull a mark far out, and the centre too.", "The shares of the highest filled and the lowest empty state are means over any states that are degenerate with them. Those within 0.3 eV can differ, since a flatter band nearby can outweigh that state.", "The rest of the states lies in shells that aren't named, such as most elements' outer s, or in no orbital, as between the atoms. Most metals' empty p shells aren't projected on, so their neighbours' counts and shares take in part of that weight.", "These states are calculated without spin–orbit coupling, which would split In 5p.", "The remaining notes are on the crystal's structure and ground state.", "The gap of an oxide of Zn, Cd, In or tetravalent Sn in r²SCAN is often half the real one."], "structure": {"cell": {"a": 6.278, "c": 15.659}, "sites": [["Na", "3a", 0, 0, 0], ["Na", "9e", 0.5, 0, 0], ["In", "3b", 0, 0, 0.5], ["Rh", "9d", 0.5, 0, 0.5], ["O", "6c", 0, 0, 0.2319], ["O", "18h", 0.1608, 0.8392, 0.0972]], "relaxed_in": "r²SCAN", "starting_structure": "a calculated one from the Alexandria database"}, "values": {"filled_shells": {"In 5s": {"electrons_per_atom": 0.6, "centre_eV": -5.63, "lower_mark_eV": -7.2, "upper_mark_eV": -0.7}, "In 5p": {"electrons_per_atom": 0.7, "centre_eV": -5.0, "lower_mark_eV": -6.1, "upper_mark_eV": -2.4}, "Rh 4d": {"electrons_per_atom": 7.4, "centre_eV": -2.19, "lower_mark_eV": -5.8, "upper_mark_eV": -0.3}, "O 2p": {"electrons_per_atom": 5.0, "centre_eV": -3.98, "lower_mark_eV": -5.9, "upper_mark_eV": -1.4}}, "shares_within_0.3_eV_of_the_valence_band_top_percent": {"Rh 4d": 67, "O 2p": 30, "In 5s": 1, "In 5p": 1, "the rest": 2}, "shares_within_0.3_eV_of_the_conduction_band_bottom_percent": {"Rh 4d": 59, "O 2p": 20, "In 5p": 4, "the rest": 18}, "shares_of_the_highest_filled_state_percent": {"Rh 4d": 65, "O 2p": 33, "In 5p": 1, "the rest": 1}, "shares_of_the_lowest_empty_state_percent": {"Rh 4d": 58, "O 2p": 15, "In 5p": 5, "the rest": 22}}, "ground_state": {"method": "r²SCAN", "program": "our DFT code", "energy_above_hull_meV_per_atom": 15, "magnetic_order": "none"}, "run_times": {"this_property": ["Our DFT code, r²SCAN single point with density of states (16 atoms, 5×5×5 k-mesh, 11×11×11 k-mesh for the density of states): 25 s on 16 vCPUs (Intel Xeon)."]}}